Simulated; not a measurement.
{"formula": "Na9Sn4", "space_group": "P6_3/mmc", "property": "plasma frequency and Fermi velocity", "method": {"name": "r²SCAN", "program": "The DFT code and BoltzTraP2 26.3.1", "known_error": "In our tests on 28 metals, its plasma frequencies missed the measured ones by 13% in the median and were mostly too high, most of all in the magnets Fe and FeSn, at 1.7 and 2.6 times the measured."}, "notes": ["BoltzTraP2 interpolated the bands from 68 irreducible k-points. The sums over the Fermi surface are at 300 K, without spin–orbit coupling. The plasma frequency is Drude's, unscreened. All electrons are taken to have one mean free path λ, which isn't calculated. Correlations that make electrons heavier are left out."], "structure": {"cell": {"a": 5.39, "c": 28.88}, "sites": [["Na", "2c", "1/3", "2/3", 0.25], ["Na", "4e", 0, 0, 0.1802], ["Na", "4f", "1/3", "2/3", 0.0179], ["Na", "4f", "1/3", "2/3", 0.1339], ["Na", "4f", "1/3", "2/3", 0.5927], ["Sn", "4e", 0, 0, 0.0511], ["Sn", "4f", "1/3", "2/3", 0.7013]], "relaxed_in": "r²SCAN", "starting_structure": "a measured one from the Crystallography Open Database"}, "values": {"plasma_frequency_eV": 2.76, "rms_fermi_velocity_1e5_m_per_s": 5.21, "resistivity_times_mean_free_path_1e-16_ohm_m2": 34.9, "lowest_plasma_frequency_eV": 1.41, "highest_plasma_frequency_eV": 3.23, "resistivity_times_mean_free_path_along_best_axis_1e-16_ohm_m2": 25.8, "resistivity_times_mean_free_path_along_worst_axis_1e-16_ohm_m2": 117}, "ground_state": {"method": "r²SCAN", "program": "dft", "energy_above_hull_meV_per_atom": 0, "magnetic_order": "none"}, "notes_on_the_results": {"notes": ["The plasma frequency is 3.23 eV in the ab plane and 1.41 along c, with a root mean square of 2.76. On their own k-mesh, these sums have 0.30 states per eV and atom at the Fermi level.", "The resistivity times λ is 25.8 × 10⁻¹⁶ Ω m² in the ab plane and 117 along c, with a harmonic mean of 34.9.", "The remaining notes are on the crystal's structure and ground state.", "The crystal's relaxation began in space group Cmcm with 26 atoms in the primitive cell, and ended within 0.03 Å of the higher symmetry of space group P6_3/mmc."]}, "run_times": {"this_property": ["r²SCAN single point with band energies, 3 runs (26 atoms, 60 k-points): from 15 s (bands at 39 k-points) to 68 s (bands at 320 k-points) on 16 vCPUs, summing to 2.0 min.", "BoltzTraP2, band interpolation and Boltzmann transport, 2 runs (26 atoms, 8 bands): 3 s (39 irreducible k-points) and 3 s (68 irreducible k-points) on 4 vCPUs (AMD EPYC).", "Together these used 32 vCPU-minutes."]}}